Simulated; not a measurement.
{"formula": "Zr2Se3", "space_group": "P-31c", "property": "Bader charges", "method": {"name": "r²SCAN, with Bader's analysis of the density", "program": "our DFT code", "known_error": "In our tests on over 100 crystals, our DFT code's and VASP's mean charges of an element differed by 0.01 e in the median, and by about 0.3 e at most, in perchlorates, where our DFT code's match a calculation with all the electrons."}, "notes": ["Sites are numbered by element in the order of the structure's list, and are given only where an element's atoms differ by 0.05 e or more.", "A Bader charge is not an oxidation state: in a salt it's usually smaller, and in an alloy it also counts how the atoms share the space.", "Our own script averages the atoms' charges, and gives any maximum of the density on a bond between two like atoms of a non-metal or metalloid to those atoms.", "Electrons between the atoms, as in an electride, count as an atom's unless the density has a maximum there.", "The remaining notes are on the crystal's structure and ground state.", "The crystal lies 23 meV per atom above another structure of this formula, one built by analogy with a form of Hf₂Se₃, in space group Cc."], "structure": {"cell": {"a": 6.541, "c": 12.806}, "sites": [["Zr", "2b", 0, 0, 0], ["Zr", "2c", "1/3", "2/3", 0.25], ["Zr", "4f", "1/3", "2/3", 0.0025], ["Se", "12i", 0.0056, 0.3317, 0.6285]], "relaxed_in": "r²SCAN", "starting_structure": "a calculated one from the Open Quantum Materials Database"}, "values": {"mean_charges_e": {"Zr": 1.77, "Se": -1.18}, "charges_of_unlike_sites_e": {"Zr1": 1.84, "Zr2": 1.73, "Zr3": 1.75}, "mean_basin_volumes_Å3": {"Zr": 14.4, "Se": 30.0}}, "ground_state": {"method": "r²SCAN", "program": "our DFT code", "energy_above_hull_meV_per_atom": 23, "magnetic_order": "none"}, "run_times": {"this_property": ["Our DFT code, r²SCAN single point with Bader charges (20 atoms, 256 k-points): 49 s on 16 vCPUs (Intel Xeon)."]}}